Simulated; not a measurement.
{"title": "F₂ breaking its F–F bond, on bare amorphous InGaZnO₄", "sort": "an etchant's dissociation", "process": "chemical etching, by neutral molecules or atoms in a vacuum, with no ions, light or solvent", "equation": "the surface + F₂(g) → F (on 1 O) + F (on 2 Zn)", "notation": "A star marks an atom that is bound to the rest of the solid, a dot a dangling bond, and (g) one molecule or atom in the gas.", "surface": "bare amorphous InGaZnO₄.", "molecules": ["F₂, fluorine"], "series": [{"series": "A molecule breaks one of its bonds on a bare surface (the surface: bare amorphous InGaZnO₄)", "what_changes": "the etchant", "here": "F₂"}, {"series": "A molecule breaks one of its bonds on a bare surface (the etchant: F₂)", "what_changes": "the surface and its site", "here": "bare amorphous InGaZnO₄"}], "method": {"slab": "The slab was cut from a glass that the learned potential PET-MAD-S 1.6 quenched from the melt, and that r²SCAN+rVV10 relaxed to zero stress. Its lower part is held, and carries three split water molecules. That potential placed the water, and annealed the slab, and r²SCAN+rVV10 then chose among several forms. For this record DFT relaxed all but the 49 held atoms of the slab's 93 (Ga₁₂In₁₂Zn₁₂H₆O₅₁), in a periodic cell of 10.83 by 10.76 Å at 88° (1.16 nm²) that is 27.5 Å high. The cell's sides and the held atoms' places were set beforehand, with our DFT code, another plane-wave PAW code.", "dft": "Plane-wave PAW DFT in VASP 6.6.1, with a cutoff of 500 eV, the Γ point alone, Gaussian smearing of 0.01 eV and a dipole correction. Each gas is one molecule in a box, at the same cutoff. The PAW datasets are VASP's F_GW_new, Ga_d, H_GW, In_d, O_GW_new and Zn_GW, whose projectors are applied in real space on slabs. Structures were converged on r²SCAN+rVV10's own forces, to 0.03 eV/Å unless a doubt says otherwise, by our optimiser, in which a learned potential only chooses the next point. Each energy is then a single point from a fresh start, with its total moment held at a whole number. Where a closed shell on a slab had orbitals that polarise easily, or a narrow gap, a start with opposed moments was tried too, and a triplet if that won, if the gap was narrow or, in r²SCAN+rVV10, if one atom had filled and empty levels close together. A molecule with a small gap was tried at other total moments. Other methods began from r²SCAN+rVV10's moments, and on a slab kept an open shell's total. The lowest state is given, and that search can miss a lower one. The values in HSE06-D3(BJ), rev-vdW-DF2 and RPBE are such single points on r²SCAN+rVV10's structures, and not those methods' own minima or saddles. RPBE has no dispersion term, so can put a state that dispersion binds, as it does a large adsorbed molecule, far too high. Short launches in RPBE start each run, seed its spins, and print the charges of r²SCAN+rVV10's orbitals, which they then hold still. Their energies and forces, of which VASP can warn, aren't used. HSE06's exact exchange is on VASP's coarser grid (PRECFOCK = Fast), which by an estimate puts about 1% of such cases off by 0.02 to 0.05 eV, or over 10% of a small value.", "search": "Paths were searched with the potential PET-MAD (PET-MAD-S 1.6, learned from r²SCAN without spin), with D3(BJ) added. From 16 choices of reacting atoms it relaxed 144 poses with the bonds half made, tried to climb from 25 of them to saddles, and drove the bonds from 10 other starts, and found 11 paths, repeats included. The choices were of these sorts: with F drawn to In and F to O; with F drawn to Ga and F to O; with F drawn to Zn and F to O. One of the lowest paths was then tried in DFT. A lower path, or another reaction altogether, may exist. Any barrier between the gas and the path's start wasn't searched for in DFT. Beside those counts, a second search from 40 new starts, with another learned potential, offered DFT no further path.", "zero_point_terms": "They are harmonic, from the vibrations of 9 atoms at and around the reacting bonds, with all the others held. DFT's are from central differences of 0.03 Å, which soften the turning of an X–H, so that a free H₂'s or HF's reads up to about 200i cm⁻¹. "}, "known_errors": ["This sort of step hasn't been checked against measurements. Where 17 saddles from the same search were set against experiments, mostly for small molecules on silicon and metals, r²SCAN+rVV10's energy from the gas was off by 0.38 eV on average (70% of their mean size), and too low in 16. These checks, and any counts of repeated searches, are from calculations in our DFT code, another code. The quickest 26 of 28 steps that were searched afresh in both codes had the same sort of outcome, though in one a search found only a part of the path. Their r²SCAN+rVV10 barriers and other energies differed by a mean 0.018 eV (under 2%), and by at most 0.05 eV but for two reaction energies (0.13 and 0.28 eV), whose searches probably found different products. The other 2 weren't compared.", "In a random 44 steps with a whole barrier, a harder search from another seed moved that by a mean 0.04 eV (3%), and lowered no highest saddle by over 0.05 eV, but in two it found only a barrier 0.3 or 0.5 eV (5 or 48%) higher. Of eight with a partial or stray path, it lowered one by 1.05 eV (75% of those barriers' mean). Of 11 with no barrier, it gave a saddle in one. ", "Energies are electronic ones, extrapolated to no smearing, with no zero-point, thermal or entropy terms and no spin–orbit coupling. They hold for this slab and coverage, and the slab's size wasn't varied for this case."], "doubts": ["This is one patch of 1.2 nm² of one glass, whose sites differ from each other and from other patches'."], "reacting_bonds": {"mechanism_searched": "One F–F bond parts. The halves were drawn towards open atoms of the surface, but are free to end anywhere, or to part further.", "site_and_mechanism": "with F drawn to Zn and F to O", "bonds_to_break": ["F94–F95"], "pairs_that_the_search_drew_together": ["Zn62–F94", "O66–F95"]}, "outcome": "No barrier was found along this path. DFT followed it downhill to the reacted state. It starts 0.08 eV below the reactants apart, with the gas's nearest atom 3.1 Å from one of the surface's. The gas can also stay whole, as the adsorbed complex, and the barrier from that is unknown. The lowest product found is 2 F (each on 2 Zn), which leaves two unpaired electrons on the surface's anions. The product's fragments have taken electrons from the slab's valence band, which all but closes its gap. Semilocal DFT tends to spread such holes out, and so probably puts this product too low. ", "values": [{"quantity": "barrier from the path's start to its end", "definition": "No saddle was found, in r²SCAN+rVV10. The other methods didn't test that.", "eV": {"r²SCAN+rVV10": 0.0}}, {"quantity": "adsorption energy", "definition": "The energy of the adsorbed complex less that of the reactants apart. It's negative where the gas binds, before it reacts. Only places near the reacting sites were searched.", "eV": {"r²SCAN+rVV10": -0.28, "HSE06-D3(BJ)": -0.04, "rev-vdW-DF2": -0.16, "RPBE": 0.25}, "agreement": "The slab's 3 methods with dispersion agree on the sign, and span 0.24 eV, or 86% of r²SCAN+rVV10's value. RPBE, without dispersion, has the opposite sign to r²SCAN+rVV10.", "zero_point_term_to_add_eV": {"r²SCAN+rVV10": 0.02}}, {"quantity": "reaction energy", "definition": "The energy of the path's end less that of the reactants apart. It's negative where the step releases energy. The product is the minimum in which this path ends, and may not be the lowest.", "eV": {"r²SCAN+rVV10": -2.69, "HSE06-D3(BJ)": -2.55, "rev-vdW-DF2": -2.46, "RPBE": -2.21}, "agreement": "The slab's 3 methods with dispersion agree on the sign, and span 0.23 eV, or 9% of r²SCAN+rVV10's value. RPBE, without dispersion, has the same sign as r²SCAN+rVV10.", "zero_point_term_to_add_eV": {"r²SCAN+rVV10": 0.03}}, {"quantity": "reaction energy to the lowest product found", "definition": "The energy of the same bond's splitting, to the lowest product found, which DFT met as it tried other paths and adsorbed forms, and relaxed again. No path to that product was calculated. This case's series take this value. In it F94 is bonded to Zn62 and Zn73; F95 is bonded to Zn73 and Zn75. The lowest product also has O61–Zn73 parted, which its energy includes. r²SCAN+rVV10 chose that product, and in HSE06-D3(BJ) the record's other one is lower.", "eV": {"r²SCAN+rVV10": -3.47, "HSE06-D3(BJ)": -2.49, "rev-vdW-DF2": -2.96, "RPBE": -2.53}, "agreement": "The slab's 3 methods with dispersion agree on the sign, and span 0.98 eV, or 28% of r²SCAN+rVV10's value. RPBE, without dispersion, has the same sign as r²SCAN+rVV10."}], "states": {"about": "All of these are r²SCAN+rVV10's, unless a key names another method. An atom's number is its place in the cell, and a bonded neighbour is any atom within about 1.3 times the sum of the covalent radii, which at a saddle can be a mere contact. Energies count from the surface before the step, with any arriving gas far away. A slab's gap and edges are those of the whole thin slab at its k-points, surface states and underside included, so they aren't the material's own. Where a molecule has no bound empty level, its LUMO is a state of its box. The dipole is the whole cell's, and is positive where its positive end is on top. Bader's charges are from VASP's smooth valence density, in basins that critic2 found, and in tests lay up to 0.23 e from those of our DFT code (about 6% of Si's, and 10% of H's). ", "in_order": [{"state": "the surface before the step", "is": "a minimum", "bonded_neighbours_Å": {"Zn62": "O74 1.87, O71 1.90, O80 1.94", "O66": "Ga81 1.82, Ga83 1.83"}, "bader_charges_e": {"Zn62": 1.25, "O66": -1.18}, "gap_eV": {"r²SCAN+rVV10": 1.92, "HSE06-D3(BJ)": 2.99}, "band_edges_from_the_vacuum_eV": {"r²SCAN+rVV10": {"highest_filled": -7.24, "lowest_empty": -5.32}, "HSE06-D3(BJ)": {"highest_filled": -8.03, "lowest_empty": -5.04}}, "dipole_e_Å": -1.21}, {"state": "the arriving gas", "is": "a molecule of F₂", "lengths_Å": {"F94–F95": 1.4}, "bonded_neighbours_Å": {"F94": "F95 1.40", "F95": "F94 1.40"}, "bader_charges_e": {"F94": 0.0, "F95": 0.0}, "homo_lumo_gap_eV": {"r²SCAN+rVV10": 4.66, "HSE06-D3(BJ)": 7.13}}, {"state": "the adsorbed complex", "is": "a minimum off the path, the lowest that was found with the gas whole, which may lie at another site", "energy_eV": -0.28, "lengths_Å": {"F94–F95": 1.42, "F94–Ga65": 2.7, "F95–Ga81": 3.19}, "bonded_neighbours_Å": {"Ga65": "O76 1.78, O53 1.85, O77 1.89, O54 1.91", "Ga81": "O66 1.82, O67 1.87, O69 1.90, O79 1.90", "F94": "F95 1.42", "F95": "F94 1.42"}, "bader_charges_e": {"Ga65": 1.89, "Ga81": 1.88, "F94": -0.06, "F95": 0.0, "sum over the atoms from the gas": -0.06}, "gap_eV": {"r²SCAN+rVV10": 1.26, "HSE06-D3(BJ)": 2.94}, "dipole_e_Å": -1.19}, {"state": "the path's start", "is": "no minimum, but the point from which DFT's free relaxation began, as the potential's search placed it", "energy_eV": -0.08, "lengths_Å": {"F94–F95": 1.4, "Zn62–F94": 3.66, "O66–F95": 3.09}}, {"state": "the path's end", "is": "a minimum", "energy_eV": -2.69, "lengths_Å": {"F94–F95": 3.74, "Zn62–F94": 1.94, "O66–F95": 1.44}, "bonded_neighbours_Å": {"Zn62": "O74 1.90, O71 2.02, O80 2.04, F94 1.94", "O66": "F95 1.44, Ga81 1.96, Ga83 1.99", "F94": "Zn62 1.94, Zn73 2.04", "F95": "O66 1.44"}, "bader_charges_e": {"Zn62": 1.34, "O66": -0.55, "F94": -0.75, "F95": -0.16, "sum over the atoms from the gas": -0.91}, "gap_eV": {"r²SCAN+rVV10": 1.76, "HSE06-D3(BJ)": 2.9}, "dipole_e_Å": -1.25, "other_bonds_since_the_reactants": "Zn73–F94 formed"}]}, "structures": {"about": "Positions in Å of the reacting groups and the atoms that hold them, with the vacuum along +z. The minima and saddles are r²SCAN+rVV10's. The slab is periodic in its plane, so two bonded atoms may be printed a cell apart.", "the path's start": "Zn62 9.00 0.11 15.44; O66 7.05 -2.91 17.01; O71 7.13 -0.11 15.25; Zn73 11.35 -2.71 15.86; O74 9.39 1.94 15.40; O80 10.36 -1.16 14.89; Ga81 8.26 -3.94 16.11; Ga83 6.69 -1.87 15.55; F94 8.46 -0.76 18.96; F95 8.11 -1.88 19.72", "the path's end": "Zn62 9.18 0.08 15.85; O66 6.96 -2.97 16.90; O71 7.24 -0.03 15.30; Zn73 11.15 -2.31 16.26; O74 9.43 1.91 15.41; O80 10.40 -1.13 14.76; Ga81 8.39 -4.01 16.06; Ga83 6.65 -1.70 15.40; F94 9.92 -1.02 17.26; F95 6.77 -2.74 18.31"}, "run_times": ["search for the step's paths with the learned potential PET-MAD and D3(BJ) (95 atoms): 2,175 s on 16 vCPUs (Intel Xeon).", "starts for a second search with the learned potential PET-MAD and D3(BJ) (95 atoms): 233 s on 8 vCPUs (Intel Xeon).", "searches for saddles and their ends with a learned potential, and not DFT (95 atoms): 190 s on one shared H100.", "r²SCAN+rVV10 relaxation in VASP, with the learned potential PET-MAD choosing the steps, 9 runs (93 to 95 atoms): 797 to 45,522 s each on 32 vCPUs (AMD EPYC).", "r²SCAN+rVV10 single point in VASP, after a rough start in RPBE, 9 runs (93 to 95 atoms): 533 to 23,130 s each on 32 vCPUs (AMD EPYC, Intel Xeon).", "r²SCAN+rVV10 relaxation of a molecule in VASP, with the learned potential PET-MAD choosing the steps (2 atoms): 123 s on 8 vCPUs (AMD EPYC).", "r²SCAN+rVV10 single point of a molecule in VASP, after a rough start in RPBE (2 atoms): 95 s on 8 vCPUs (AMD EPYC).", "r²SCAN+rVV10 search for saddles and their ends in VASP, with the learned potential PET-MAD choosing the steps (95 atoms): 13,139 s on 32 vCPUs (AMD EPYC).", "rev-vdW-DF2 single point in VASP, after a rough start in RPBE, 4 runs (93 to 95 atoms): 1,370 to 2,240 s each on 16 vCPUs (AMD EPYC, Intel Xeon).", "RPBE single point in VASP, after a rough start in RPBE, 4 runs (93 to 95 atoms): 780 to 2,620 s each on 16 vCPUs (AMD EPYC, Intel Xeon).", "HSE06-D3(BJ) single point in VASP, after a rough start in RPBE, 4 runs (93 to 95 atoms): 869 to 8,364 s each on 32 vCPUs (AMD EPYC, Intel Xeon).", "rev-vdW-DF2 single point of a molecule in VASP, after a rough start in RPBE (2 atoms): 82 s on 8 vCPUs (AMD EPYC).", "RPBE single point of a molecule in VASP, after a rough start in RPBE (2 atoms): 48 s on 8 vCPUs (AMD EPYC).", "HSE06-D3(BJ) single point of a molecule in VASP, after a rough start in RPBE (2 atoms): 30 s on 8 vCPUs (AMD EPYC).", "r²SCAN+rVV10 force constants by finite differences in VASP, 3 runs (93 to 95 atoms): 7,409 to 15,471 s each on 32 vCPUs (AMD EPYC, Intel Xeon).", "r²SCAN+rVV10 force constants by finite differences in VASP (2 atoms): 323 s on 8 vCPUs (AMD EPYC)."]}